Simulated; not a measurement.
{"film": "amorphous In–Ga–Zn oxide (In:Ga:Zn = 2:1:2)", "defect": "one added H", "method": "Plane-wave PAW DFT in VASP 6.6.1, with the potentials In_d, Ga_d_GW, Zn, O and H, at 450 eV, in a periodic amorphous cell of about 72 metal atoms, made self-consistent at the one k-point (¼, ¼, ¼). Each run begins with a rough one in PBEsol, which in a charged cell gives a BRMIX warning, as it starts from neutral atoms. Every run is a single point at a structure that r²SCAN relaxed in our DFT code, in a cell that a learned potential had quenched. A defect's structure is a minimum from a search about one site. It needn't be the lowest there, nor its charge the stable one. The cell has one defect for about 100 O, and a uniform background cancels any charge. Its O are matched to the perfect film's by the least movement, which also names any vacant site, and a distance from the defect is from the nearest of that site and its H. r²SCAN and LAK are meta-GGAs, and HSE06 is a screened hybrid. A shift is a core electron's binding energy, as XPS sees it, less its element's mean in the perfect cell. An initial-state shift has no hole, and is that of the depth of r²SCAN's 1s level, for the metals too. A shift with the hole comes from the cost in total energy of taking an electron from one atom's O 1s, In 3d, Ga 2p or Zn 2p shell and out of the cell, while the valence electrons relax, without spin, and the atoms and the other core electrons are held. That cost less the 1s level's depth is set against its mean over eight O, or two atoms of that metal, drawn at random from the perfect cell, and the difference is added to the initial-state shift. A defect's cell is aligned with the perfect one on the levels of the half of the atoms that lie furthest from the defect. The atoms described are any hydroxyl's O, the nearest metal to any H on metal and, where electrons are trapped, the nearby metal or pair of metals whose spheres gain most s electrons in r²SCAN. Beside an H, those must also match the metals that hold the electrons in our DFT code. If that leaves no O or no metal, the most changed one is added, which is that within 4 Å whose 1s level the defect moves most, up or down. In, Ga and Zn count as bonded to O within 2.65, 2.35 and 2.5 Å, and to H within 2.45, 2.2 and 2.25, and H to O within 1.3. Sites with no such form, which can be most of them, give no value. Two sites that lead to one form count once, and a quantity is over those that have it in all its methods.", "film's_making": "The film is modelled by 7 cubic, periodic and stoichiometric cells of 161 atoms, with no surface and no hydrogen of their own. A learned potential cooled each from a melt, at 10 K/ps from 1,900 to 700 K, at no pressure. 1 more of this film's cells was dropped for beginning to crystallise. r²SCAN relaxed the cells to zero pressure, though a cube keeps a shear stress of about 1 GPa, and aged them: it put a vacancy (neutral, and +2) or a proton at each O, or a hydride beside each metal atom, relaxed, undid that and relaxed again, and kept any form that was over 0.04 eV lower with no O–O or metal–metal bond. A wider search can still find lower ones. A sputtered or ALD film isn't made so, and its structure may differ.", "known_errors": "An initial-state shift can have the wrong sign beside a defect: in our first 450 or so defects, r²SCAN's hole added 0.4 to 1.0 eV at a hydroxyl, and took 0.3 to 1.0 eV from a metal with trapped electrons, 0.2 ± 0.1 from a hydride's metal and 0.1 ± 0.2 from an O beside a vacancy. Beside a charged defect that was alone, with no free carriers, the shifts would be roughly 0.2 eV higher for each positive charge and lower for each negative one, which can be 100% of them, and that isn't added. The few drawn atoms leave the zero of the shifts with a hole unsure by about 0.04 eV, or 8% of a shift of 0.5 eV. In five defects' cells, a cutoff of 600 eV or four k-points moved r²SCAN's shifts by at most 0.01 eV, or 2% of their mean size. Between gases, such shifts were within about 5% of those of PySCF with all electrons, though each metal had only two or three gases. No larger cell was tried, and no second code has repeated a film.", "lab_check": "Against hydroxyls' measured O 1s shifts in eight crystalline hydroxides and oxyhydroxides, r²SCAN's were 14% (0.16 eV) off on average, mostly too small, which passes our bar of 25%. LAK's and HSE06's were 12% off. In amorphous InGaZnO₄, ZnGa₂O₄ and ZnAl₂O₄, seven separations of O 1s from a metal's line, less the same in that metal's own oxide, were 92% (0.23 eV) off in r²SCAN, which misses that bar, though the sources themselves scatter by 0.1 to 0.3 eV. The shifts of metal–metal bonds in GaSe and InSe had the right sign and were 33% too small, but are too few for a test. No shift at a vacancy or a hydride was checked.", "summary_of": "XPS shifts", "density_g/cm³": 6.03, "cells": 7, "the Ga 2p shift of a metal with a share of the trapped electrons at charge −1 (with two electrons trapped on metals), with the hole, in eV": {"values": 4, "how_many_of_those_are_of_a_form_that": {"is shallow in r²SCAN, and may ionise in a larger cell": 1, "leaves a lasting rearrangement of the film": 3, "is of a sort that in HSE06 is almost never as stable as charge +1, except in Ga-rich films with no In": 4}, "mean": {"r²SCAN": -0.36, "LAK": -0.4, "HSE06": -0.42}, "standard_deviation": {"r²SCAN": 0.26, "LAK": 0.28, "HSE06": 0.3}, "least": {"LAK": -0.8, "HSE06": -0.85}}, "the Ga 2p shift of the nearest metal to an H on metal at charge −1, with the hole, in eV": {"values": 5, "how_many_of_those_are_of_a_form_that": {"is of a sort that usually isn't the lowest at this charge": 5, "leaves a lasting rearrangement of the film": 2}, "mean": {"r²SCAN": -0.08, "LAK": -0.06, "HSE06": -0.09}, "standard_deviation": {"r²SCAN": 0.17, "LAK": 0.17}, "least": {"r²SCAN": -0.36, "LAK": -0.34, "HSE06": -0.4}, "most": {"r²SCAN": 0.1, "LAK": 0.13, "HSE06": 0.08}}, "the In 3d shift of a metal with a share of the trapped electrons at charge −1 (with two electrons trapped on metals), with the hole, in eV": {"values": 34, "how_many_of_those_are_of_a_form_that": {"is shallow in r²SCAN, and may ionise in a larger cell": 22, "leaves a lasting rearrangement of the film": 20, "is of a sort that in HSE06 is almost never as stable as charge +1, except in Ga-rich films with no In": 34, "lies over another that a wider search found at its site": 8, "relaxes to another structure in HSE06": 3}, "mean": {"r²SCAN": -0.48, "LAK": -0.51, "HSE06": -0.57}, "standard_deviation": {"r²SCAN": 0.24, "LAK": 0.26, "HSE06": 0.27}, "least": {"r²SCAN": -0.95, "LAK": -1.04, "HSE06": -1.05}, "most": {"r²SCAN": 0.05, "LAK": 0.04, "HSE06": 0.01}, "mean_by_the_atom's_neighbours,_or_for_a_hydroxyl's_H_by_its_O's": {"3 O (8 values)": {"r²SCAN": -0.45, "LAK": -0.47, "HSE06": -0.52}, "4 O (16 values)": {"r²SCAN": -0.58, "LAK": -0.61, "HSE06": -0.68}, "5 O (9 values)": {"r²SCAN": -0.32, "LAK": -0.34, "HSE06": -0.41}}}, "the In 3d shift of the most changed metal within 4 Å at charge +1, with the hole, in eV": {"values": 12, "how_many_of_those_are_of_a_form_that": {"leaves a lasting rearrangement of the film": 4, "lies over another that a wider search found at its site": 3}, "mean": {"r²SCAN": 0.3, "LAK": 0.31, "HSE06": 0.31}, "standard_deviation": {"r²SCAN": 0.24, "LAK": 0.24, "HSE06": 0.26}, "least": {"r²SCAN": -0.09, "LAK": -0.1, "HSE06": -0.12}, "most": {"r²SCAN": 0.65, "LAK": 0.67, "HSE06": 0.69}, "mean_by_the_atom's_neighbours,_or_for_a_hydroxyl's_H_by_its_O's": {"5 O (6 values)": {"r²SCAN": 0.38, "LAK": 0.38, "HSE06": 0.4}, "6 O (5 values)": {"LAK": 0.16, "HSE06": 0.13}}}, "the In 3d shift of the nearest metal to an H on metal at charge −1, with the hole, in eV": {"values": 7, "how_many_of_those_are_of_a_form_that": {"is of a sort that usually isn't the lowest at this charge": 7, "relaxes to another structure in HSE06": 1, "leaves a lasting rearrangement of the film": 2}, "mean": {"r²SCAN": -0.07, "LAK": -0.07, "HSE06": -0.1}, "standard_deviation": {"LAK": 0.21, "HSE06": 0.21}, "least": {"r²SCAN": -0.43, "LAK": -0.47, "HSE06": -0.48}, "most": {"r²SCAN": 0.17, "HSE06": 0.16}, "mean_by_the_atom's_neighbours,_or_for_a_hydroxyl's_H_by_its_O's": {"4 O and 1 H (3 values)": {"LAK": -0.14, "HSE06": -0.13}, "5 O and 1 H (3 values)": {"LAK": -0.1}}}, "the O 1s shift of a hydroxyl's O at charge +1, with the hole, in eV": {"values": 28, "how_many_of_those_are_of_a_form_that": {"leaves a lasting rearrangement of the film": 8, "lies over another that a wider search found at its site": 5, "relaxes to another structure in HSE06": 1}, "mean": {"r²SCAN": 1.43, "LAK": 1.57, "HSE06": 1.45}, "standard_deviation": {"r²SCAN": 0.38, "LAK": 0.39, "HSE06": 0.39}, "least": {"r²SCAN": 0.78, "LAK": 0.9, "HSE06": 0.79}, "most": {"r²SCAN": 2.43, "LAK": 2.59, "HSE06": 2.48}, "mean_by_the_atom's_neighbours,_or_for_a_hydroxyl's_H_by_its_O's": {"In2 (4 values)": {"r²SCAN": 1.1, "LAK": 1.25, "HSE06": 1.13}, "In2Ga (3 values)": {"r²SCAN": 1.3, "LAK": 1.42, "HSE06": 1.32}, "In2Zn (6 values)": {"r²SCAN": 1.29, "LAK": 1.43, "HSE06": 1.31}, "InZn (4 values)": {"r²SCAN": 1.26, "LAK": 1.4, "HSE06": 1.29}, "InZn2 (4 values)": {"r²SCAN": 1.86, "LAK": 1.99, "HSE06": 1.89}}}, "the O 1s shift of a hydroxyl's O at charge −1 (with two electrons trapped on metals), with the hole, in eV": {"values": 30, "how_many_of_those_are_of_a_form_that": {"is shallow in r²SCAN, and may ionise in a larger cell": 19, "leaves a lasting rearrangement of the film": 19, "is of a sort that in HSE06 is almost never as stable as charge +1, except in Ga-rich films with no In": 30, "lies over another that a wider search found at its site": 6, "relaxes to another structure in HSE06": 2}, "mean": {"r²SCAN": 0.95, "LAK": 1.05, "HSE06": 0.93}, "standard_deviation": {"r²SCAN": 0.44, "LAK": 0.45, "HSE06": 0.46}, "least": {"r²SCAN": 0.0, "LAK": 0.09}, "most": {"r²SCAN": 1.73, "LAK": 1.86, "HSE06": 1.71}, "mean_by_the_atom's_neighbours,_or_for_a_hydroxyl's_H_by_its_O's": {"In2 (3 values)": {"r²SCAN": 0.91, "LAK": 1.04, "HSE06": 0.91}, "In2Ga (3 values)": {"r²SCAN": 1.38, "LAK": 1.5, "HSE06": 1.38}, "In2Zn (7 values)": {"r²SCAN": 0.77, "LAK": 0.87}, "InZn (3 values)": {"r²SCAN": 0.35, "LAK": 0.45, "HSE06": 0.3}, "InZn2 (6 values)": {"r²SCAN": 1.01, "LAK": 1.11, "HSE06": 0.98}}}, "the O 1s shift of the most changed O within 4 Å at charge −1, with the hole, in eV": {"values": 28, "how_many_of_those_are_of_a_form_that": {"is of a sort that usually isn't the lowest at this charge": 28, "leaves a lasting rearrangement of the film": 8, "relaxes to another structure in HSE06": 1}, "mean": {"r²SCAN": -0.4, "LAK": -0.41, "HSE06": -0.42}, "standard_deviation": {"r²SCAN": 0.41, "LAK": 0.42, "HSE06": 0.43}, "least": {"r²SCAN": -0.84}, "most": {"LAK": 0.89, "HSE06": 0.89}, "mean_by_the_atom's_neighbours,_or_for_a_hydroxyl's_H_by_its_O's": {"In2Zn2 (3 values)": {"r²SCAN": -0.42, "LAK": -0.44, "HSE06": -0.44}, "In3 (4 values)": {"r²SCAN": -0.7, "LAK": -0.7, "HSE06": -0.69}, "InGaZn (5 values)": {"r²SCAN": -0.76, "LAK": -0.78, "HSE06": -0.8}, "InZn3 (4 values)": {"r²SCAN": -0.38, "LAK": -0.42, "HSE06": -0.41}}}, "the Zn 2p shift of a metal with a share of the trapped electrons at charge −1 (with two electrons trapped on metals), with the hole, in eV": {"values": 13, "how_many_of_those_are_of_a_form_that": {"is shallow in r²SCAN, and may ionise in a larger cell": 8, "is of a sort that in HSE06 is almost never as stable as charge +1, except in Ga-rich films with no In": 13, "leaves a lasting rearrangement of the film": 9, "lies over another that a wider search found at its site": 2}, "mean": {"r²SCAN": -0.14, "LAK": -0.22, "HSE06": -0.22}, "standard_deviation": {"r²SCAN": 0.38, "LAK": 0.41, "HSE06": 0.44}, "most": {"r²SCAN": 0.27, "LAK": 0.24, "HSE06": 0.26}}, "the Zn 2p shift of the most changed metal within 4 Å at charge +1, with the hole, in eV": {"values": 14, "how_many_of_those_are_of_a_form_that": {"lies over another that a wider search found at its site": 2, "relaxes to another structure in HSE06": 1, "leaves a lasting rearrangement of the film": 3}, "mean": {"r²SCAN": 0.05, "LAK": 0.04, "HSE06": 0.05}, "standard_deviation": {"r²SCAN": 0.36, "LAK": 0.38, "HSE06": 0.37}, "least": {"r²SCAN": -0.7, "HSE06": -0.72}, "most": {"r²SCAN": 0.63, "LAK": 0.66, "HSE06": 0.64}}, "the Zn 2p shift of the nearest metal to an H on metal at charge −1, with the hole, in eV": {"values": 16, "how_many_of_those_are_of_a_form_that": {"is of a sort that usually isn't the lowest at this charge": 16, "leaves a lasting rearrangement of the film": 4}, "mean": {"r²SCAN": -0.07, "LAK": -0.12, "HSE06": -0.1}, "standard_deviation": {"r²SCAN": 0.32, "LAK": 0.34, "HSE06": 0.33}, "least": {"r²SCAN": -0.72, "LAK": -0.81, "HSE06": -0.78}, "most": {"r²SCAN": 0.35, "LAK": 0.34, "HSE06": 0.34}, "mean_by_the_atom's_neighbours,_or_for_a_hydroxyl's_H_by_its_O's": {"3 O and 1 H (12 values)": {"r²SCAN": -0.02, "LAK": -0.07, "HSE06": -0.05}, "4 O and 1 H (4 values)": {"r²SCAN": -0.21, "LAK": -0.25, "HSE06": -0.25}}}, "the change from the perfect film in the mean initial-state shift of the O other than a hydroxyl's within 4 Å of the defect at charge +1, in eV": {"values": 28, "how_many_of_those_are_of_a_form_that": {"leaves a lasting rearrangement of the film": 8, "lies over another that a wider search found at its site": 5, "relaxes to another structure in HSE06": 1}, "mean": {"r²SCAN": 0.08}, "standard_deviation": {"r²SCAN": 0.09}, "least": {"r²SCAN": -0.14}, "most": {"r²SCAN": 0.22}}, "the change from the perfect film in the mean initial-state shift of the O other than a hydroxyl's within 4 Å of the defect at charge −1 (with two electrons trapped on metals), in eV": {"values": 30, "how_many_of_those_are_of_a_form_that": {"is shallow in r²SCAN, and may ionise in a larger cell": 19, "leaves a lasting rearrangement of the film": 19, "is of a sort that in HSE06 is almost never as stable as charge +1, except in Ga-rich films with no In": 30, "lies over another that a wider search found at its site": 6, "relaxes to another structure in HSE06": 2}, "mean": {"r²SCAN": -0.05}, "standard_deviation": {"r²SCAN": 0.09}, "least": {"r²SCAN": -0.17}, "most": {"r²SCAN": 0.24}}, "the change from the perfect film in the mean initial-state shift of the O within 4 Å of the defect at charge −1, in eV": {"values": 28, "how_many_of_those_are_of_a_form_that": {"is of a sort that usually isn't the lowest at this charge": 28, "leaves a lasting rearrangement of the film": 8, "relaxes to another structure in HSE06": 1}, "mean": {"r²SCAN": -0.09}, "standard_deviation": {"r²SCAN": 0.09}, "least": {"r²SCAN": -0.22}, "most": {"r²SCAN": 0.06}}, "the change from the perfect film in the number of the cell's O other than a hydroxyl's with an initial-state shift of over +0.8 eV at charge +1": {"values": 28, "how_many_of_those_are_of_a_form_that": {"leaves a lasting rearrangement of the film": 8, "lies over another that a wider search found at its site": 5, "relaxes to another structure in HSE06": 1}, "mean": {"r²SCAN": -0.36}, "standard_deviation": {"r²SCAN": 1.16}, "least": {"r²SCAN": -3.0}, "most": {"r²SCAN": 1.0}}, "the change from the perfect film in the number of the cell's O other than a hydroxyl's with an initial-state shift of over +0.8 eV at charge −1 (with two electrons trapped on metals)": {"values": 30, "how_many_of_those_are_of_a_form_that": {"is shallow in r²SCAN, and may ionise in a larger cell": 19, "leaves a lasting rearrangement of the film": 19, "is of a sort that in HSE06 is almost never as stable as charge +1, except in Ga-rich films with no In": 30, "lies over another that a wider search found at its site": 6, "relaxes to another structure in HSE06": 2}, "mean": {"r²SCAN": -0.5}, "standard_deviation": {"r²SCAN": 1.28}, "least": {"r²SCAN": -3.0}, "most": {"r²SCAN": 3.0}}, "the change from the perfect film in the number of the cell's O with an initial-state shift of over +0.8 eV at charge −1": {"values": 28, "how_many_of_those_are_of_a_form_that": {"is of a sort that usually isn't the lowest at this charge": 28, "leaves a lasting rearrangement of the film": 8, "relaxes to another structure in HSE06": 1}, "mean": {"r²SCAN": -0.46}, "standard_deviation": {"r²SCAN": 1.07}, "least": {"r²SCAN": -3.0}, "most": {"r²SCAN": 1.0}}}